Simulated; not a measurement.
{"formula": "Cu2V6O15", "space_group": "P-1", "property": "magnetic ground state among collinear orders", "method": {"name": "r²SCAN+U (U = 1 eV on V)", "program": "dft", "known_error": "On oxides and halides with a U in our tests, it told rightly whether a magnet has a net moment or is an antiferromagnet in 158 of 184, missed measured ordered moments by 0.3 μB on average, and gave an order to 10 of 11 that really have none. Its competing phases and elements may have used any of our builds. Put on one zero, their energies agreed within 0.13 meV per atom in nine of ten, but about one magnetic run in fifty ended in another state."}, "notes": ["The moments are spins alone, and a site's is that within a sphere whose radius is about 0.4 of its atom's shortest bond.", "A label such as V1 counts that element's sites, in the structure's order.", "The polarisation is averaged over about 0.1 eV.", "r²SCAN binds monovalent Cu in oxides too weakly against divalent Cu and the metal, by about 0.1 eV for each Cu atom in our test against measurement. So it makes Cu₂O unstable against CuO and Cu, though the real one is stable.", "A U can give moments to a compound with one d electron that really has none, as it does the metal SrVO₃, and VO₂, whose ions really pair."], "caution": "Some of these results are doubtful; see the notes after them.", "structure": {"cell": {"a": 3.642, "b": 7.798, "c": 10.055, "alpha": 105.78, "beta": 90.5, "gamma": 103.31}, "sites": [["Cu", "2i", 0.4467, 0.0644, 0.352], ["V", "2i", 0.116, 0.2251, 0.1174], ["V", "2i", 0.2843, 0.5745, 0.4064], ["V", "2i", 0.334, 0.6642, 0.0904], ["O", "1a", 0, 0, 0], ["O", "2i", 0.1139, 0.1943, 0.2739], ["O", "2i", 0.1886, 0.3777, 0.9593], ["O", "2i", 0.2433, 0.4837, 0.5722], ["O", "2i", 0.2597, 0.5207, 0.2248], ["O", "2i", 0.3658, 0.7369, 0.9155], ["O", "2i", 0.4009, 0.7991, 0.4659], ["O", "2i", 0.435, 0.8644, 0.2048]], "relaxed_in": "r²SCAN+U (U = 1 eV on V)", "starting_structure": "a calculated one from the Materials Project"}, "values": {"magnetic_order": "ferromagnetic", "kind_of_order_is_decided_in_this_method": false, "net_moment_μB_per_formula_unit": 2.0, "magnetisation_T": 0.087, "site_moments_μB": {"Cu": -0.09, "V1": 0.3, "V2": 0.2, "V3": 0.5, "O1": -0.09, "O2": -0.05, "O5": -0.07, "O6": -0.03, "O7": -0.03, "O8": -0.08}, "spin_polarisation_at_fermi_level_percent": 100, "whole_band_gap_of_the_insulating_spin_eV": 1.05, "list_of_orders": [{"order": "parallel spins", "energy_meV_per_magnetic_atom": 0}, {"order": "spins opposed in all of the V2–V2 pairs at 3.06 Å, none of the V1–V3 pairs at 3.06 Å, none of the V3–V3 pairs at 3.21 Å, none of the V2–V2 pairs at 3.64 Å and none of the V3–V3 pairs at 3.64 Å", "energy_meV_per_magnetic_atom": 1.3}, {"order": "spins opposed in half of the V1–V3 pairs at 3.06 Å, all of the V3–V3 pairs at 3.21 Å, none of the V2–V2 pairs at 3.64 Å and none of the V3–V3 pairs at 3.64 Å (0.2 to 0.5 μB on only 5/6 of the V)", "energy_meV_per_magnetic_atom": 4.1}]}, "ground_state": {"method": "r²SCAN+U", "program": "dft", "energy_above_hull_meV_per_atom": 15}, "notes_on_the_results": {"notes": ["By their coarse meshes of k-points, the list's energies can be several meV off.", "In r²SCAN the crystal comes out ferrimagnetic instead.", "The magnetic order is undecided, since the lowest states are too close to rank with confidence. One of them has opposed spins and no net moment, and the values are for another. The pairs that O bridges at over 140° are V–O–V at 3.56 Å (180°) and 3.64 Å (147 to 150°).", "This is the lowest state found from 18 collinear starts. The list's distances and energies, per magnetic atom, are from rougher runs with fewer k-points, on the structure relaxed from parallel spins. With the full k-points, and relaxed only where that promised a gain, the best other state lies 1.4 meV per magnetic atom higher. The list leaves out further states, from +5.0 up. The atoms that count as magnetic here are 2/3 of the V.", "The electrons with a U may settle in several states, and this is the lowest that a search found in this cell.", "It is a half-metal, with its gap in the minority spin.", "The crystal comes out as a metal with its U, which suits insulators: a U favours moments, and an order of charges or orbitals that would open a gap can be missed."]}}